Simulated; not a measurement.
{"formula": "CrNi5Ir2", "space_group": "Pbam", "property": "orbital make-up of the electronic states", "method": {"name": "r²SCAN, with Löwdin's projections of the states", "program": "our DFT code", "known_error": "In our tests on 61 crystals, our DFT code and VASP agreed within 0.05 eV on a centre and 1 point on a share nine times in ten, but another choice of orbitals often changes a share by 10 to 60% of itself, and typically moves a centre by 0.1 eV, or by 0.3 for an early metal's d and 0.7 for a metal's p."}, "notes": ["Our DFT code projects the states on free atoms' orbitals, made orthogonal by Löwdin's method, and our own script averages over energy, so counts and shares are approximate.", "A shell's centre is the mean energy of the middle 80% of its filled states, over all its element's atoms, and its marks are the means around their 10% and 90% points. Its count includes its share of the bonds, so a formally empty shell has one too.", "Energies are from the Fermi level, and states are counted down to −12 eV, or −17 for Cr 3d. A shell may have gaps between its marks, so its centre is a mean and needn't be a level. Weight in a distant band can pull a mark far out, and the centre too.", "Densities of states are of both spins, and are converged to about 5%, except beside narrow peaks and in dips. Those at the Fermi level are averaged over about 0.1 eV, so beside a steep edge they take in its tail.", "The rest of the states lies in shells that aren't named, such as most elements' outer s, or in no orbital, as between the atoms. Most metals' empty p shells aren't projected on, so their neighbours' counts and shares take in part of that weight.", "These states are calculated without spin–orbit coupling, which would split Ir 5d.", "The remaining notes are on the crystal's structure and ground state.", "r²SCAN puts the magnetic metals Cr, Fe and Co too low in energy beside many of their compounds, so one that has been made can seem unstable, most of all where that element is among its competing phases.", "r²SCAN can give a metal moments that are too large, or that the real one lacks, and can choose the wrong order."], "caution": "The crystal's structure or ground state is in some doubt; see the notes after the results.", "values": {"filled_shells": {"Cr 3d": {"electrons_per_atom": 5.0, "centre_eV": -2.36, "lower_mark_eV": -5.1, "upper_mark_eV": -0.5}, "Ni 3d": {"electrons_per_atom": 8.8, "centre_eV": -2.17, "lower_mark_eV": -4.3, "upper_mark_eV": -0.7}, "Ir 5d": {"electrons_per_atom": 8.0, "centre_eV": -3.65, "lower_mark_eV": -5.9, "upper_mark_eV": -0.7}}, "states_at_the_fermi_level_per_eV_per_atom": 1.08, "mean_states_per_eV_per_atom_in_ranges_from_the_fermi_level": {"−1.5 to 0 eV": 1.65, "−0.3 to 0 eV": 1.22, "0 to 0.3 eV": 1.08, "0 to 1.5 eV": 0.73}, "shares_at_the_fermi_level_percent": {"Ni 3d": 60, "Ir 5d": 22, "Cr 3d": 12, "the rest": 7}, "states_at_the_fermi_level_per_eV_per_atom_of_its_element": {"Cr 3d": 1.01, "Ni 3d": 1.03, "Ir 5d": 0.93}}, "structure": {"cell": {"a": 5.112, "b": 14.347, "c": 2.605}, "sites": [["Cr", "2a", 0, 0, 0], ["Ni", "2c", 0, 0.5, 0], ["Ni", "4g", 0.0003, 0.2472, 0], ["Ni", "4h", 0.2442, 0.373, 0.5], ["Ir", "4h", 0.2513, 0.1261, 0.5]], "relaxed_in": "r²SCAN", "starting_structure": "a calculated one from the Alexandria database"}, "ground_state": {"method": "r²SCAN", "program": "our DFT code", "energy_above_hull_meV_per_atom": 100, "magnetic_order": "ferrimagnetic", "kind_of_order_is_decided_in_this_method": false}, "notes_on_the_results": {"notes": ["Within 1.5 eV of the Fermi level the density of states, per eV and atom and averaged over about 0.1 eV, is highest (2.15) at −1.45 eV. Within 1.5 eV of the Fermi level it is lowest (0.32) at +1.45 eV.", "The remaining notes are on the crystal's structure and ground state.", "The magnetic order is undecided, since the runs disagree on how the lowest states rank."]}, "run_times": {"this_property": ["Our DFT code, r²SCAN single point with density of states (32 atoms, 147 k-points, 845-point k-mesh for the density of states, spin-polarised): 19 min on 16 vCPUs (Intel Xeon)."]}}